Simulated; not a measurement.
{"formula": "Ta3Ge", "space_group": "I-4", "property": "phonon spectrum", "method": {"name": "harmonic phonons by finite displacements in r²SCAN", "program": "The DFT code for the forces and phonopy 4.13 for the interpolation, with our own scripts for the force constants and sums", "known_error": "In our tests on crystals that r²SCAN makes metals without moments, the entropy at 298 K was typically 2% from the measured one and at worst 13% too low (13 crystals), the highest optical frequency at Γ, without any longitudinal shift, typically 4% and at worst 14% (14), and the zone's boundary wasn't tested."}, "notes": ["The force constants are from frozen waves at 8 distinct wavevectors, on a superlattice that is at least 20 Å across.", "The k-mesh stands for a supercell 41 Å across, and not the 48 or more that we aim at in a metal, to keep within our limits on one calculation's memory and time.", "The electrons are smeared by 0.15 eV, which weakens any anomaly that comes from the Fermi surface.", "The sums over the modes are given whether or not the crystal survives to each temperature, and leave out anharmonicity, thermal expansion and the electrons' part.", "The k-points can move a metal's low modes far: in our tests a denser mesh raised one by half in one metal, and made a large imaginary one real in another.", "An instability that the Fermi surface causes between the calculated wavevectors could be missed, as could a weak one to a uniform strain.", "The Debye temperature is that of a Debye spectrum with the same mean frequency, and can lie far from the usual one, which rests on the sound waves.", "The dispersion's lines are in the reciprocal axes of the conventional cell, and run from Γ up to the wave that doubles the primitive cell. A point with * is interpolated, which is least sure for the lowest branches, and can make a real mode imaginary.", "Wavevectors q are in the reciprocal axes of the conventional cell. After ≡ comes the shortest equivalent one.", "The values leave out spin–orbit coupling.", "The remaining notes are on the crystal's structure and ground state.", "A real form can lie above another if it is made at high pressure or temperature. DFT can also misrank two forms, as r²SCAN puts rutile above anatase, and hcp Co above bcc."], "values": {"has_imaginary_modes": false, "highest_frequency_cm-1": 279, "optical_frequencies_at_gamma_cm-1": [45, 62, 66, 66, 77, 80, 80, 95, 107, 107, 107, 115, 117, 117, 120, 120, 120, 122, 126, 140, 141, 146, 146, 147, 148, 149, 149, 160, 163, 164, 164, 167, 178, 220, 220, 223, 226, 263, 265, 268, 268, 273, 274, 274, 279], "frequencies_at_zone_boundary_cm-1": {"q = (1/2, 1/2, 0)": [36, 38, 46, 53, 62, 68, 83, 88, 90, 91, 95, 99, 103, 109, 112, 113, 116, 118, 122, 123, 126, 129, 134, 136, 138, 142, 144, 144, 147, 153, 155, 157, 161, 161, 171, 180, 215, 222, 224, 227, 264, 266, 266, 269, 273, 275, 276, 278], "q = (0, 0, 1) ≡ (1, 0, 0)": [50, 58, 58, 66, 71, 75, 75, 89, 89, 93, 98, 102, 107, 107, 114, 118, 119, 119, 124, 124, 127, 131, 133, 133, 135, 138, 141, 142, 142, 145, 152, 152, 155, 159, 173, 179, 215, 215, 226, 231, 265, 267, 267, 267, 273, 276, 276, 276], "q = (1/2, 0, 1/2)": [68, 70, 73, 78, 83, 84, 92, 94, 97, 99, 106, 107, 108, 111, 115, 118, 120, 122, 123, 127, 129, 133, 134, 136, 136, 138, 144, 145, 148, 152, 155, 157, 159, 161, 171, 172, 213, 216, 221, 224, 260, 264, 265, 266, 267, 267, 269, 273]}, "dispersion_cm-1": {"(ζ, 0, 0)": {"ζ = 0": [0, 0, 0, 45, 62, 66, 66, 77, 80, 80, 95, 107, 107, 107, 115, 117, 117, 120, 120, 120, 123, 126, 140, 141, 146, 146, 147, 148, 149, 149, 160, 163, 164, 164, 167, 178, 220, 220, 223, 226, 263, 265, 268, 268, 273, 274, 274, 279], "ζ = 1/2*": [31, 43, 53, 62, 65, 66, 69, 81, 85, 91, 94, 100, 104, 107, 110, 115, 117, 120, 122, 127, 128, 131, 133, 134, 140, 143, 144, 144, 150, 151, 153, 154, 161, 162, 170, 179, 217, 218, 225, 228, 264, 265, 267, 268, 273, 275, 275, 278], "ζ = 1": [50, 58, 58, 66, 71, 75, 75, 89, 89, 93, 98, 102, 107, 107, 114, 118, 119, 119, 124, 124, 127, 131, 133, 133, 135, 138, 141, 142, 142, 145, 152, 152, 155, 159, 173, 179, 215, 215, 226, 231, 265, 267, 267, 267, 273, 276, 276, 276]}, "(ζ, ζ, 0)": {"ζ = 0": [0, 0, 0, 45, 62, 66, 66, 77, 80, 80, 95, 107, 107, 107, 115, 117, 117, 120, 120, 120, 123, 126, 140, 141, 146, 146, 147, 148, 149, 149, 160, 163, 164, 164, 167, 178, 220, 220, 223, 226, 263, 265, 268, 268, 273, 274, 274, 279], "ζ = 1/4*": [21, 23, 48, 55, 58, 66, 67, 80, 82, 88, 94, 101, 108, 109, 112, 114, 117, 118, 121, 125, 127, 129, 134, 139, 141, 145, 146, 146, 147, 154, 156, 159, 162, 163, 169, 179, 217, 221, 225, 226, 264, 265, 267, 269, 273, 275, 275, 279], "ζ = 1/2": [36, 38, 46, 53, 62, 68, 83, 88, 90, 91, 95, 99, 103, 109, 112, 113, 116, 118, 122, 123, 126, 129, 134, 136, 138, 142, 144, 144, 147, 153, 155, 157, 161, 161, 171, 180, 215, 222, 224, 227, 264, 266, 266, 269, 273, 275, 276, 278]}, "(0, 0, ζ)": {"ζ = 0": [0, 0, 0, 45, 62, 66, 66, 77, 80, 80, 95, 107, 107, 107, 115, 117, 117, 120, 120, 120, 123, 126, 140, 141, 146, 146, 147, 148, 149, 149, 160, 163, 164, 164, 167, 178, 220, 220, 223, 226, 263, 265, 268, 268, 273, 274, 274, 279], "ζ = 1/2*": [68, 68, 76, 77, 77, 87, 94, 96, 96, 99, 103, 108, 108, 109, 119, 120, 120, 123, 125, 127, 127, 128, 135, 135, 135, 139, 143, 148, 151, 151, 156, 156, 156, 160, 169, 175, 213, 213, 222, 224, 260, 265, 266, 266, 267, 267, 267, 273], "ζ = 1": [50, 58, 58, 66, 71, 75, 75, 89, 89, 93, 98, 102, 107, 107, 114, 118, 119, 119, 124, 124, 127, 131, 133, 133, 135, 138, 141, 142, 142, 145, 152, 152, 155, 159, 173, 179, 215, 215, 226, 231, 265, 267, 267, 267, 273, 276, 276, 276]}}, "density_of_states": {"bin_width_cm-1": 20, "percent_of_modes": [0, 1, 3, 8, 11, 14, 17, 15, 7, 0, 4, 4, 0, 16]}, "mean_frequency_cm-1": 152, "mean_frequency_by_element_cm-1": {"Ta": 128, "Ge": 224}, "debye_temperature_of_the_mean_frequency_K": 291, "widest_gap_cm-1": 33, "branch_groups": [{"branches": 36, "range_cm-1": [0, 180], "kinetic_energy_percent": {"Ta": 94}}, {"branches": 4, "range_cm-1": [213, 231], "kinetic_energy_percent": {"Ge": 73, "Ta": 27}}, {"branches": 8, "range_cm-1": [259, 279], "kinetic_energy_percent": {"Ge": 84, "Ta": 16}}], "zero_point_energy_meV_per_atom": 28.2, "vibrational_free_energy_meV_per_atom": {"50 K": 28, "100 K": 23, "200 K": 2, "298 K": -30, "600 K": -171, "1000 K": -418}, "vibrational_entropy_J_per_K_mol_atoms": {"50 K": 3.9, "100 K": 12.7, "200 K": 26.6, "298 K": 35.8, "600 K": 52.8, "1000 K": 65.4}, "isochoric_heat_capacity_J_per_K_mol_atoms": {"50 K": 8.3, "100 K": 17.0, "200 K": 22.3, "298 K": 23.7, "600 K": 24.6, "1000 K": 24.8}, "isochoric_specific_heat_at_298_K_J_per_g_K": 0.154, "mean_on_site_force_constant_N_per_m": {"Ta": 196, "Ge": 233}, "rms_displacement_along_one_axis_at_298_K_Å": {"Ta": 0.064, "Ge": 0.067}, "rms_displacement_along_one_axis_at_0_K_Å": {"Ta": 0.029, "Ge": 0.035}, "rms_displacement_by_axis_at_298_K_Å": {"Ta": {"c": 0.064, "perpendicular to c": 0.063}, "Ge": {"c": 0.065, "perpendicular to c": 0.068}}}, "structure": {"cell": {"a": 10.354, "c": 5.157}, "sites": [["Ta", "8g", 0.0152, 0.1441, 0.2404], ["Ta", "8g", 0.084, 0.5986, 0.0205], ["Ta", "8g", 0.1893, 0.7151, 0.4903], ["Ge", "8g", 0.0271, 0.2093, 0.7366]], "relaxed_in": "r²SCAN", "starting_structure": "a calculated one from the Materials Project"}, "ground_state": {"method": "r²SCAN", "program": "dft", "energy_above_hull_meV_per_atom": 19, "magnetic_order": "none"}, "notes_on_the_results": {"notes": ["The zone's boundary is listed only where a wave doubles the cell. The softest mode there has 87% of its kinetic energy on Ta and 13% on Ge. Ta moves furthest.", "The remaining notes are on the crystal's structure and ground state.", "The crystal lies 19 meV per atom above another structure of this formula, one from the Materials Project in space group P4_2/n."]}, "run_times": {"this_property": ["r²SCAN single point (16 atoms, 192 k-points): 37 s on 4 vCPUs (AMD EPYC).", "r²SCAN single point, 87 runs: from 27 s (16 atoms, 192 k-points) to 2.0 min (32 atoms, 96 k-points) on 16 vCPUs (AMD EPYC), summing to 1.7 h.", "r²SCAN single point, 133 runs: from 54 s (32 atoms, 96 k-points) to 13 min (96 atoms, 32 k-points) on 16 vCPUs, summing to 11 h.", "phonopy, phonon spectrum and thermal properties from given force constants (16 atoms): 3 s on 4 vCPUs (AMD EPYC).", "phonopy, phonon density of states from given force constants (16 atoms): 2 s on 4 vCPUs (AMD EPYC).", "phonopy, phonon dispersion from given force constants (16 atoms): 2 s on 4 vCPUs (AMD EPYC).", "Together these used 199 vCPU-hours."]}}